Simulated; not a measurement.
{"formula": "UPuO4", "space_group": "R-3m", "property": "relaxed structure and formation energy", "method": {"name": "r²SCAN+U (U = 1 eV on uranium)", "program": "dft", "known_error": "On oxides and halides of Ce and uranium in our tests, it missed measured formation enthalpies by 0.04 eV per atom on average."}, "notes": ["One compound that might be among its lowest competing phases, U₅PuO₁₂ (structure by analogy, space group C2/m, with 18 atoms in its primitive cell), went uncalculated, so the energy above the hull may be too low.", "A learned potential took the relaxation's first steps, and DFT finished it. No distortion of lower symmetry was looked for, except any that an order of spins or orbitals brings, so the crystal may be unstable against one.", "The values with spin–orbit coupling rest on a further run, with no atom moved and the spins started along c. All the others leave it out.", "The hull is built from a list of measured and predicted phases of these elements, in the same method. Most of those were relaxed by a learned potential and then loosely by DFT, which in a few left the potential's cell as it was.", "The energies of the metals with a U, and of O₂, F₂ and Cl₂, each have a shift that is fitted to measured formation enthalpies.", "The density takes Pu's mass number as 244.", "A label such as O1 counts that element's sites, in the structure's order.", "A partly filled 5f shell has several states in r²SCAN, and a calculation can end in one that is up to 0.1 eV per atom above the lowest, with another gap and another ranking of the magnetic orders.", "The moments on uranium and plutonium are the spins alone, without the orbital moment, which opposes the spin and is usually as large or larger. The real moments on uranium and plutonium, and their order, may be quite different, or they may vanish.", "Uranium and plutonium have no stable isotopes, so this crystal is radioactive.", "The formation energy isn't corrected for spin–orbit coupling.", "r²SCAN+U can choose the wrong magnetic order, or give one to a crystal that really has none."], "caution": "Some of these results are doubtful; see the notes after them.", "values": {"formation_energy_eV_per_atom": -3.695, "energy_above_hull_meV_per_atom": 0, "band_gap_eV": 0.31, "gap_is_direct": false, "least_direct_gap_eV": 0.43, "density_g_per_cm3": 11.3, "volume_Å3_per_atom": 13.37, "magnetic_order": "ferromagnetic", "kind_of_order_is_decided_in_this_method": true, "net_moment_μB_per_formula_unit": 6.0, "band_gap_with_spin_orbit_eV": 0.32, "dimensions_of_bonding": 3, "is_polar": false, "nearest_neighbours_Å": {"U–O": 2.34, "Pu–O": 2.35}, "neighbours": {"U": "8 O (6 at 2.34 and 2 at 2.37 Å) [UO₈ cube]", "Pu": "8 O (6 at 2.35 and 2 at 2.38 Å) [PuO₈ cube]", "O1": "3 Pu at 2.35 Å and 1 U at 2.37 Å", "O2": "3 U at 2.34 Å and 1 Pu at 2.38 Å"}, "shortest_distances_of_other_pairs_Å": {"U–U": 3.84, "Pu–Pu": 3.84, "U–Pu": 3.85}, "lowest_mixture_of_other_formulas": [{"formula": "U2Pu3O10", "space_group": "C2/m", "share_of_atoms": 0.833, "formation_energy_eV_per_atom": -3.692, "structure_is_by_analogy": true}, {"formula": "UO2", "space_group": "Cmce", "share_of_atoms": 0.167, "formation_energy_eV_per_atom": -3.696, "structure_is_from": "our own calculations"}], "energy_above_that_mixture_meV_per_atom": -2}, "structure": {"cell": {"a": 3.839, "c": 18.856}, "sites": [["U", "3a", 0, 0, 0], ["Pu", "3b", 0, 0, 0.5], ["O", "6c", 0, 0, 0.1256], ["O", "6c", 0, 0, 0.3737]], "relaxed_in": "r²SCAN+U (U = 1 eV on uranium)", "before_relaxation": {"source": "a calculated one from the Alexandria database", "space_group": "R-3m", "cell": {"a": 3.842, "c": 18.612}, "sites": [["U", "3a", 0, 0, 0], ["Pu", "3b", 0, 0, 0.5], ["O", "6c", 0, 0, 0.12], ["O", "6c", 0, 0, 0.3706]]}}, "notes_on_the_results": {"notes": ["Through its 8 O, U shares edges with 6 U and 6 Pu. Through its 8 O, Pu shares edges with 6 U and 6 Pu.", "The formation energy is relative to uranium's fitted energy, distorted δ-Pu (not its usual form, antiferromagnetic in r²SCAN, unlike the real metal) and O₂'s fitted energy.", "Another structure of this formula, one built by analogy with a form of PaPuO₄, in space group I4_1/amd, lies 3 meV per atom above the crystal, which counts as a tie, and has nearly the same volume.", "The relaxed crystal is itself among the listed phases, one from Alexandria.", "An order of the f orbitals strains the crystal by up to 0.9% and shifts atoms by up to 0.02 Å, which is averaged out in the structure that is given. Before that averaging, U has 8 O (4 at 2.32, 2 at 2.37 and 2 at 2.38 Å).", "Occupations of the f shells' natural orbitals, out of 1 for each spin, with U = 1 eV on uranium: U, majority 0.94, 0.91, 0.17, 0.08 × 2, 0.06 × 2 and minority 0.14, 0.06, 0.05 × 2, 0.04 × 3. These 5f orbitals are found without spin–orbit coupling, which would mix them, so the real states are combinations of them.", "The electrons with a U may settle in several states, and this is the lowest that a search found in this cell. The orbitals with a U have less symmetry than the starting structure, and the atoms were free to follow.", "The band gap is indirect, from a point near k = (0.17, 0.16, 1.44) to the zone-boundary point k = (0.5, 0, 0.5). Both edges of the gap belong to the majority spin. The least direct gap within one spin lies at the zone-boundary point k = (0.5, 0, 0.5). r²SCAN puts the filled 5f levels of plutonium too high and the empty ones too low, so the real gap may be much wider than r²SCAN's, as it was by 1.5 to 2 eV in our tests of three dioxides. Here k is in the reciprocal axes of the conventional cell.", "Spin–orbit coupling changes the gap by at most a third, and on average narrows the direct gaps by under a third of the least one, so the bands are taken not to be inverted by it."]}, "run_times": {"relaxation_and_ground_state": ["The learned potential PET-OMat, first guess at the structure, which DFT may not use (6 atoms): 8 s on 4 vCPUs (AMD EPYC).", "r²SCAN+U single point, 13 runs (6 atoms, spin-polarised): from 19 s (108 k-points) to 2.4 min (168 k-points, light settings) on 4 vCPUs (Intel Xeon), summing to 18 min.", "r²SCAN+U single point, 10 runs (spin-polarised): from 35 s (12 atoms, 84 k-points, light settings) to 79 s (6 atoms, 600 k-points) on 16 vCPUs, summing to 8.3 min.", "r²SCAN+U search for the lowest filling of the orbitals, 3 runs (6 atoms, 32 k-points, spin-polarised, light settings): 31 s to 4.0 min each on 4 vCPUs (Intel Xeon), summing to 8.2 min.", "r²SCAN+U relaxation, 9 runs (spin-polarised): from 97 s (6 atoms, 256 k-points, 5 steps) to 12 min (24 atoms, 168 k-points, 6 steps) on 16 vCPUs, summing to 42 min.", "r²SCAN+U single point with band energies, 3 runs (6 atoms, 672 k-points, spin-polarised): from 94 s (bands at 53 k-points) to 1.9 min (bands at 41 k-points) on 16 vCPUs (Intel Xeon), summing to 5.2 min.", "r²SCAN+U single point with band energies (6 atoms, 160 k-points, bands at 19 k-points, spin-polarised): 95 s on 4 vCPUs (Intel Xeon).", "r²SCAN+U+SOC single point with band energies, 2 runs (6 atoms, 160 k-points): 77 s (bands at 19 k-points) and 2.5 min (with a search for the band edges over many further k-points) on 16 vCPUs (Intel Xeon).", "Together these used 18 vCPU-hours."]}}